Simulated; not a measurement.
{"formula": "Ca2SnS3", "space_group": "Immm", "property": "Mössbauer parameters", "of": {"nucleus": "119Sn"}, "method": {"name": "r²SCAN", "program": "dft", "known_error": "In our tests its isomer shifts missed 27 measured ones by 0.12 mm/s on average, and its splittings were typically a quarter off, and too large for tin(II)."}, "notes": ["The parameters are for atoms at rest. Velocities are for the γ ray of 23.87 keV. The splitting has the sign of eQVzz, for the excited level's tabulated quadrupole moment Q of −132 mb (Stone, IAEA, INDC(NDS)-0833, 2021).", "The isomer shift is against CaSnO₃ or SnO₂, from the density at the nucleus by a straight line that is fitted to the measured shifts of 27 sites. How well it ranks similar crystals hasn't been tested.", "Spin–orbit coupling is left out, which can move the gradients at and beside Sn. In our tests it moved some heavy elements' by next to nothing, and Bi's in Bi₂Se₃ by over half.", "The remaining notes are on the crystal's structure and ground state.", "The gap in r²SCAN is typically 20 to 30% too narrow, by our tests."], "values": {"sites": {"Sn": {"isomer_shift_mm_per_s": 4.04, "quadrupole_splitting_mm_per_s": 0.47, "Vzz_1e21_V_per_m2": -5.72, "asymmetry": 0.03, "Vzz_axis": "along b (towards a neighbouring S)"}}}, "structure": {"cell": {"a": 4.057, "b": 5.744, "c": 12.265}, "sites": [["Ca", "4i", 0, 0, 0.3345], ["Sn", "2a", 0, 0, 0], ["S", "2d", 0.5, 0, 0.5], ["S", "4j", 0.5, 0, 0.1721]], "relaxed_in": "r²SCAN", "starting_structure": "a calculated one from the Alexandria database"}, "ground_state": {"method": "r²SCAN", "program": "dft", "energy_above_hull_meV_per_atom": 54, "magnetic_order": "none"}, "notes_on_the_results": {"notes": ["By Löwdin's projections, Sn's valence shell holds 1.90 s and 1.60 p electrons, of which the p orbital along the axis of Vzz holds 0.57 electrons, and the two across it 0.51 each on average. These counts move charge from anions to cations, so they compare only between sites with like neighbours, and to about 0.03 electron. In our tests an imbalance of under 0.2 electron followed the gradient poorly. In a few test crystals an s electron was worth about +3.6 mm/s of shift, and a p electron −0.4."]}, "run_times": {"this_property": ["r²SCAN single point with electric field gradients (6 atoms, 243 k-points): 6 s on 4 vCPUs (AMD EPYC).", "r²SCAN single point (6 atoms, 243 k-points): 7 s on 4 vCPUs (AMD EPYC).", "Together these used 52 vCPU-seconds."]}}